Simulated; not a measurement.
{"conductor": "Rh (fcc)", "space_group": "Fm-3m (225)", "shape": "a free-standing wire along [111]", "atoms_in_the_bare_cut's_repeat": "Rh24", "nominal_diameter_nm_at_r²SCAN's_lattice": 0.8, "series": ["The wires of Rh (fcc) along [111]", "Conductors' bare wires of about 0.8 nm in diameter"], "about": "The ballistic conductance counts the channels that are open along the current, with the atoms at rest. It's the most that this perfect periodic structure could pass, with ideal contacts, and isn't a resistivity: a real line conducts far less once it's longer than a mean free path, and roughness can scatter its surface's states most.", "method": "Plane-wave PAW DFT in VASP, in r²SCAN, PBEsol and RPBE, at 450 eV, with the datasets Rh_pv, about 11 Å of vacuum and no dipole correction. The structure is r²SCAN's, and in PBEsol and RPBE it's scaled evenly to that method's own bulk volume, without being relaxed again. The self-consistent run, which gives the work function, has a Gaussian smearing of 0.06 eV, and k-points that span 60 Å or more. In its fixed potential we took the bands and their slopes at 30 k-points in r²SCAN, on a mesh that is 3 times as fine near the Fermi level. Our own script then continued each level linearly across its cell of that mesh, found the chemical potential at 300 K, and averaged the number of open channels over the electrons' energies. The bulk's values are calculated likewise, along the same direction. The nominal diameter and cross-section are those of a cylinder that holds the conductor's atoms at the bulk's mean volume for an atom. The excess energy is at 0 K, over as much of the bulk crystal as its atoms make. 1 fΩ m² is 10⁻¹⁵ Ω m², and one quantum is 77.5 µS.", "structure_found_by": "Of the round cuts of about this diameter through the crystal, we took the one that breaks the fewest bonds for its girth, by a count of bonds and not by DFT. It keeps r²SCAN's bulk lattice along its axis, in the shortest repeat. PBEsol relaxed all its atoms, both as cut and from a shaken start with no symmetry. The shaken one ended no lower, to within 8 meV, so r²SCAN then relaxed the other. Longer repeats and other packings weren't searched, so it needn't be the lowest form, and a real wire might reconstruct or break up. r²SCAN's relaxation has 0.1 eV of smearing, and k-points that span 40 Å or more. With those it also tried a start with parallel moments and one with mixed signs. The cell is 0.268 eV lower with moments, so it was relaxed again with them, and the other methods start from those. Each method's final run also started from larger moments, whose state is taken, with no further relaxation, if it's over 3 meV lower. r²SCAN was also searched again with its final run's settings, from parallel and mixed moments, and the lowest settled state is taken if it's over 3 meV lower, in that method alone and with no further relaxation. Another magnetic order may be lower still.", "tests": "Our sums gave free electrons' exact conductance within 1% in one, two and three dimensions, but they can miscount at a node or a small gap, usually upwards, unless the mesh there is very fine. Several metals' bulk conductances are within about 1% of those that a second code, our DFT code, gave by another method, and CoSi's and CuAl2's within 3%. A finer mesh moved most tested bulks' by at most about 1%. In six wires, of Cu, Ru, Mo, NiAl, CoSi and NbAs, a cutoff of 600 eV, 5 Å more vacuum or denser k-points in the self-consistent run moved r²SCAN's conductance by at most 1.3%, its excess energy by 0.2% and its work function by 0.09 eV (2%). Two other settings matter more. ", "lab_check": "The conductance hasn't been checked against measurements. The work functions missed our check, on 24 clean faces of ten elements, in films of 1.5 nm or more, against Derry, Kern and Worth's recommended values (as arXiv:1902.07811 quotes them). On average r²SCAN's were 0.28 eV (5.9%) off, PBEsol's 0.20 eV (4.2%) and RPBE's 0.41 eV (8.7%), mostly too low, where our mark was 5%. Their changes between faces were 38 to 43% off, against a mark of 35%, though about 89% had the right sign.", "doubts": ["Some of these results are doubtful; see the notes after them."], "results": {"r²SCAN": {"ballistic_conductance_along": {"[111]": {"in_quanta_of_2e2_over_h": 3.43, "per_area_of_the_cross_section_per_fOhm_m2": 0.53, "the_bulk's_per_fOhm_m2": 2.21, "over_the_bulk's": 0.24, "quanta_with_the_chemical_potential_shifted_by_eV": {"-0.2": 5.63, "-0.1": 5.71, "+0.1": 3.76, "+0.2": 5.04}, "percent_in_the_up_spin": 69, "conductivity_over_the_bulk's_if_all_states_had_one_lifetime": 0.0811}}, "density_of_states_at_the_chemical_potential_per_eV_and_atom_of_the_conductor": 1.13, "the_bulk's_density_of_states": 1.23, "work_function_eV": 4.32, "excess_energy_eV_per_atom": 1.174, "excess_energy_per_nominal_surface_J_m2": 2.73, "moments_in_the_atoms'_spheres_muB": {"least": 0.04, "most": 0.72, "sum": 8.72}}, "PBEsol": {"lengths_scaled_by": 0.9935, "ballistic_conductance_along": {"[111]": {"in_quanta_of_2e2_over_h": 5.09, "per_area_of_the_cross_section_per_fOhm_m2": 0.796, "the_bulk's_per_fOhm_m2": 2.22, "over_the_bulk's": 0.358, "quanta_with_the_chemical_potential_shifted_by_eV": {"-0.2": 4.34, "-0.1": 3.51, "+0.1": 5.82, "+0.2": 6.18}, "percent_in_the_up_spin": 61, "conductivity_over_the_bulk's_if_all_states_had_one_lifetime": 0.0991}}, "density_of_states_at_the_chemical_potential_per_eV_and_atom_of_the_conductor": 1.75, "the_bulk's_density_of_states": 1.24, "work_function_eV": 4.44, "excess_energy_eV_per_atom": 1.283, "excess_energy_per_nominal_surface_J_m2": 3.02, "moments_in_the_atoms'_spheres_muB": {"least": 0.01, "most": 0.35, "sum": 3.94}}, "RPBE": {"lengths_scaled_by": 1.0128, "ballistic_conductance_along": {"[111]": {"in_quanta_of_2e2_over_h": 4.7, "per_area_of_the_cross_section_per_fOhm_m2": 0.709, "the_bulk's_per_fOhm_m2": 2.16, "over_the_bulk's": 0.328, "quanta_with_the_chemical_potential_shifted_by_eV": {"-0.2": 4.62, "-0.1": 4.38, "+0.1": 5.05, "+0.2": 5.32}, "percent_in_the_up_spin": 63, "conductivity_over_the_bulk's_if_all_states_had_one_lifetime": 0.0982}}, "density_of_states_at_the_chemical_potential_per_eV_and_atom_of_the_conductor": 1.72, "the_bulk's_density_of_states": 1.38, "work_function_eV": 4.2, "excess_energy_eV_per_atom": 0.979, "excess_energy_per_nominal_surface_J_m2": 2.22, "moments_in_the_atoms'_spheres_muB": {"least": 0.03, "most": 0.5, "sum": 6.22}}, "PBEsol+SOC": {"no_result": "It's magnetic in PBEsol, and we added spin–orbit coupling only where there are no moments."}}, "agreement_on_the_conductance_per_area": {"[111]": {"range_across_methods_as_percent_of_their_mean": 39, "it_is": "below the bulk's in every method"}}, "inside_the_wire": {"about": "In r²SCAN. The shares of the conductance along [111] weigh each state by its projections on the atoms' spheres, which favour d orbitals.", "a_bond_joins_atoms_of_the_ideal_cut_within_A": 3.23, "percent_of_the_bulk's_bonds_lost": 33, "mean_change_in_a_bond's_length_percent": -2.3, "widest_distance_across_between_nuclei_A": 7.4, "percent_of_atoms_that_lost_a_bond": 92, "percent_of_the_conductance_on_those": 90}, "structure_in_r²SCAN": {"repeat_A": [[6.5896, 0.0, 0.0]], "currents'_directions": {"[111]": [1.0, 0.0, 0.0]}, "atoms_A": [["Rh", 2.174, 5.063, 7.512], ["Rh", 4.415, 4.337, 8.769], ["Rh", 0.0, 5.915, 8.842], ["Rh", 0.0, 3.485, 7.439], ["Rh", 4.399, 6.69, 7.469], ["Rh", 2.19, 2.71, 8.812], ["Rh", 4.399, 4.287, 6.082], ["Rh", 2.19, 5.113, 10.199], ["Rh", -0.058, 5.851, 6.147], ["Rh", 0.058, 3.549, 10.135], ["Rh", 2.212, 2.811, 6.227], ["Rh", 4.377, 6.589, 10.054], ["Rh", 2.212, 7.302, 8.819], ["Rh", 4.377, 2.098, 7.462], ["Rh", 2.177, 7.319, 6.224], ["Rh", 4.413, 2.081, 10.057], ["Rh", 2.177, 5.05, 4.915], ["Rh", 4.413, 4.35, 11.366], ["Rh", 0.066, 8.017, 7.478], ["Rh", -0.066, 1.383, 8.804], ["Rh", 0.066, 3.616, 4.937], ["Rh", -0.066, 5.784, 11.345], ["Rh", 4.249, 6.548, 4.939], ["Rh", 2.34, 2.852, 11.342]], "their_moments_muB": [0.37, 0.37, 0.17, 0.17, 0.39, 0.39, 0.39, 0.39, 0.06, 0.06, 0.61, 0.61, 0.61, 0.61, 0.75, 0.75, 0.74, 0.74, 0.18, 0.18, 0.18, 0.18, 0.2, 0.2]}, "notes_on_the_results": {"doubts": ["It has moments in r²SCAN, unlike the bulk in these runs. r²SCAN tends to overestimate a metal's moments, so they may be too large or spurious.", "In r²SCAN the conductance changes by over half within 0.1 eV of the chemical potential, so a small error in the levels would move it much."]}, "run_times": ["r²SCAN relaxation of a bulk crystal, in VASP, 2 runs (1 atoms): 15 to 30 s each on 16 vCPUs (AMD EPYC).", "r²SCAN bands of a bulk crystal, in VASP (1 atoms): 231 s on 16 vCPUs (Intel Xeon).", "PBEsol relaxation of a bulk crystal, in VASP, 2 runs (1 atoms): 5 to 12 s each on 16 vCPUs (AMD EPYC).", "PBEsol bands of a bulk crystal, in VASP (1 atoms): 99 s on 16 vCPUs (AMD EPYC).", "RPBE relaxation of a bulk crystal, in VASP, 2 runs (1 atoms): 14 to 16 s each on 16 vCPUs (AMD EPYC).", "RPBE bands of a bulk crystal, in VASP (1 atoms): 103 s on 16 vCPUs (AMD EPYC).", "PBEsol bands with spin–orbit coupling of a bulk crystal, in VASP (1 atoms): 323 s on 16 vCPUs (AMD EPYC).", "PBEsol relaxation of a wire, in VASP, 2 runs (24 atoms): 772 to 800 s each on 32 vCPUs (AMD EPYC).", "r²SCAN relaxation of a wire, in VASP, 2 runs (24 atoms): 764 to 2,032 s each on 32 vCPUs (AMD EPYC).", "r²SCAN single point of a wire, in VASP, 5 runs (24 atoms): 1,173 to 8,998 s each on 32 vCPUs (AMD EPYC).", "r²SCAN bands of a wire, in VASP (24 atoms): 3,662 s on 32 vCPUs (AMD EPYC).", "r²SCAN single point of a bulk crystal, in VASP (1 atoms): 52 s on 16 vCPUs (AMD EPYC).", "PBEsol bands of a wire, in VASP (24 atoms): 3,045 s on 32 vCPUs (AMD EPYC).", "PBEsol single point of a wire, in VASP (24 atoms): 621 s on 32 vCPUs (AMD EPYC).", "PBEsol single point of a bulk crystal, in VASP (1 atoms): 19 s on 16 vCPUs (AMD EPYC).", "RPBE bands of a wire, in VASP (24 atoms): 3,562 s on 32 vCPUs (AMD EPYC).", "RPBE single point of a wire, in VASP (24 atoms): 697 s on 32 vCPUs (AMD EPYC).", "RPBE single point of a bulk crystal, in VASP (1 atoms): 19 s on 16 vCPUs (Intel Xeon)."]}